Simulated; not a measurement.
{"series": "The resistivity of foreign atoms on the Al site 8e of Al6Re", "what_changes": "the foreign element", "about": "These values are gathered from the members' own records, and the series may have further members that aren't given here. A pair of members is compared in the methods that have both. The methods disagree on it if two put it in opposite orders, each by more than any stated margin, and it's otherwise too close to tell if one is within that margin. Signs are counted likewise. A percentage is null where the mean size is within the margin. Agreement between methods doesn't show that they're right.", "quantities": [{"quantity": "the added resistivity in the dilute limit, in µΩ·cm per at.%, as a mean over directions", "methods_and_checks": ["The cold residual resistivity of a lone relaxed defect, by plane-wave PAW DFT, with no spin–orbit coupling. This method passed its lab check on elemental metals. The main method differed from the measured residual resistivities of 67 solutes and vacancies, in 12 elemental metals, by 30% on average, where our limit for passing is 35%. The 6 vacancies were off by a factor of 1.6 on average (5 too high), and the 12 solutes in cobalt by a factor of 1.6 on average (11 too low). The worst was a magnetic solute, too low by a factor of 4.9 in r²SCAN, but within a quarter in three other functionals. The main method differed from 6 less certain values, among them Ru's only two, by a factor of 2.3 on average. We found no measurement for Rh, Ir or a compound."], "members": [{"member": "C begun on the Al site 8e, with a host atom displaced", "note": "Defects add very much in this crystal, as they do in semimetals. The value is only the slope at vanishing concentration, with the pure, cold crystal's Fermi level. A whole at.% would shift and blur the bands, and may add far less, as it may at room temperature. A host atom has moved 2.62 Å from its site, so the name says only how the defect began, and the method is less reliable for it. Another form lies within 0.04 eV, and may be the real one.", "r²SCAN": 98.6, "PBEsol": 99.0, "RPBE": 101.0, "LAK": 98.4}, {"member": "N in a hole 3.0 Å from a vacancy on the Al site 8e", "note": "Defects add very much in this crystal, as they do in semimetals. The value is only the slope at vanishing concentration, with the pure, cold crystal's Fermi level. A whole at.% would shift and blur the bands, and may add far less, as it may at room temperature. ", "r²SCAN": 95.4, "PBEsol": 93.3, "RPBE": 94.2, "LAK": 95.6}, {"member": "O beside a vacancy on the Al site 8e", "note": "Defects add very much in this crystal, as they do in semimetals. The value is only the slope at vanishing concentration, with the pure, cold crystal's Fermi level. A whole at.% would shift and blur the bands, and may add far less, as it may at room temperature. In r²SCAN it lies 0.2 eV above two separate defects, O between the sites and a vacancy on the Al site 8e, so it's probably only metastable against parting into those.", "r²SCAN": 61.6, "PBEsol": 61.3, "RPBE": 63.3, "LAK": 62.7}, {"member": "Cl bound to a vacancy on the Al site 8e", "note": "Defects add very much in this crystal, as they do in semimetals. The value is only the slope at vanishing concentration, with the pure, cold crystal's Fermi level. A whole at.% would shift and blur the bands, and may add far less, as it may at room temperature.", "r²SCAN": 68.8, "PBEsol": 68.7, "RPBE": 70.2, "LAK": 71.1}], "agreement": {"margin": 0.1, "all methods": {"on_each_member's_sign": {"agree": 4, "disagree": 0}, "on_each_pair's_order": {"agree": 6, "disagree": 0}}, "PBEsol against r²SCAN": {"on_each_member's_sign": {"agree": 4, "disagree": 0}, "on_each_pair's_order": {"agree": 6, "disagree": 0}, "mean_difference": -0.525, "mean_absolute_difference_as_percent_of_the_mean_size": 0.9, "mean_absolute_difference_in_changes_between_members_as_percent_of_their_mean_size": 5.6}, "RPBE against r²SCAN": {"on_each_member's_sign": {"agree": 4, "disagree": 0}, "on_each_pair's_order": {"agree": 6, "disagree": 0}, "mean_difference": 1.08, "mean_absolute_difference_as_percent_of_the_mean_size": 2.1, "mean_absolute_difference_in_changes_between_members_as_percent_of_their_mean_size": 8.1}, "LAK against r²SCAN": {"on_each_member's_sign": {"agree": 4, "disagree": 0}, "on_each_pair's_order": {"agree": 6, "disagree": 0}, "mean_difference": 0.85, "mean_absolute_difference_as_percent_of_the_mean_size": 1.2, "mean_absolute_difference_in_changes_between_members_as_percent_of_their_mean_size": 6.1}}}]}